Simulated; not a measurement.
{"formula": "C12H15BrN2O2", "space_group": "P2_1/m", "property": "band gap under pressure", "method": {"name": "r²SCAN+rVV10, from cells of slightly less and more volume with the shape and atoms relaxed, at 0 K", "program": "dft", "known_error": "In our tests of r²SCAN on nine mostly stiff crystals without moments, the gap's dE/d ln V was on average 1.0 eV from the measured one and its dE/dP 7 meV per GPa, though a soft crystal's error per GPa can be many times that."}, "notes": ["Its molecules, chains or layers are only weakly bound to one another, so the modulus, and any slope per GPa, is rough.", "The remaining notes are on the crystal's structure and ground state.", "In a crystal of molecules, the gap in r²SCAN+rVV10 was typically 35 to 45% narrower than by G₀W₀ in our tests."], "caution": "Some of these results are doubtful; see the notes after them.", "structure": {"cell": {"a": 9.099, "b": 6.612, "c": 9.294, "beta": 98.6}, "sites": [["C", "2e", 0.0125, 0.25, 0.4943], ["C", "2e", 0.0901, 0.25, 0.1769], ["C", "2e", 0.1564, 0.25, 0.0345], ["C", "2e", 0.1556, 0.25, 0.4507], ["C", "2e", 0.2154, 0.25, 0.308], ["C", "2e", 0.4731, 0.25, 0.1522], ["C", "4f", 0.2522, 0.0608, 0.0272], ["C", "4f", 0.3112, 0.0584, 0.299], ["C", "4f", 0.3775, 0.0604, 0.157], ["H", "2e", 0.0648, 0.25, 0.9434], ["H", "2e", 0.5267, 0.25, 0.0544], ["H", "2e", 0.5612, 0.25, 0.2465], ["H", "4f", 0.0199, 0.1162, 0.1808], ["H", "4f", 0.184, 0.5756, 0.0295], ["H", "4f", 0.2411, 0.5752, 0.3033], ["H", "4f", 0.2981, 0.0589, 0.9248], ["H", "4f", 0.4004, 0.0515, 0.3918], ["H", "4f", 0.4467, 0.5746, 0.1546], ["O", "2e", 0.1617, 0.25, 0.6947], ["O", "2e", 0.3841, 0.25, 0.6093], ["N", "2e", 0.0163, 0.25, 0.6354], ["N", "2e", 0.2497, 0.25, 0.5757], ["Br", "2e", 0.825, 0.25, 0.3809]], "relaxed_in": "r²SCAN+rVV10", "starting_structure": "a measured one from the Crystallography Open Database"}, "values": {"gap_slope_with_pressure_meV_per_GPa": -49.6, "gap_slope_with_log_volume_eV": 0.65, "least_direct_gap_slope_with_log_volume_eV": 0.61, "hydrostatic_bulk_modulus_GPa": 13.0}, "ground_state": {"method": "r²SCAN+rVV10", "program": "dft", "energy_above_hull_meV_per_atom": 329, "band_gap_eV": 3.28, "magnetic_order": "none"}, "notes_on_the_results": {"notes": ["With 2% less and more volume (steps of 0.02 in ln V), and the shape and atoms relaxed, the pressure changes by +0.29 and −0.23 GPa, which is a bulk modulus of 13.0 GPa. Each 1% of volume changes a by 0.40%, b by 0.42% and c by 0.19%, and the angles too.", "The r²SCAN+rVV10 gap changes by −13 meV when squeezed and by +13 meV when stretched, so dE/d ln V is 0.65 eV and dE/dP is −49.6 meV per GPa.", "The least direct gap changes by −12 meV when squeezed and by +12 meV when stretched, so its dE/d ln V is 0.61 eV and its dE/dP is −47.2 meV per GPa.", "A slope of under 1 eV in the volume is within the method's error, so even its sign is unsure."]}, "run_times": {"this_property": ["r²SCAN+rVV10 relaxation in a fixed cell, 9 runs (64 atoms, 72 k-points): from 22 s (4 steps) to 78 s (9 steps) on 16 vCPUs, summing to 7.5 min.", "r²SCAN+rVV10 single point with band energies, 3 runs (64 atoms, 16 k-points): from 20 s (bands at 35 k-points) to 22 s (bands at 46 k-points) on 16 vCPUs (Intel Xeon), summing to 63 s.", "Together these used 2.3 vCPU-hours."]}}